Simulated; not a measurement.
{"formula": "Ta3Nb4Ru", "space_group": "P4/mmm", "property": "Bader charges", "method": {"name": "r²SCAN, with Bader's analysis of the density", "program": "our DFT code", "known_error": "In our tests on over 100 crystals, our DFT code's and VASP's mean charges of an element differed by 0.01 e in the median, and by about 0.3 e at most, in perchlorates, where our DFT code's match a calculation with all the electrons."}, "notes": ["Sites are numbered by element in the order of the structure's list, and are given only where an element's atoms differ by 0.05 e or more.", "A Bader charge is not an oxidation state: in a salt it's usually smaller, and in an alloy it also counts how the atoms share the space.", "Our own script averages the atoms' charges, and gives any maximum of the density on a bond between two like atoms of a non-metal or metalloid to those atoms.", "Electrons between the atoms, as in an electride, count as an atom's unless the density has a maximum there.", "The values leave out spin–orbit coupling."], "values": {"mean_charges_e": {"Ta": -0.06, "Nb": 0.35, "Ru": -1.21}, "charges_of_unlike_sites_e": {"Nb1": 0.1, "Nb2": 0.59}, "mean_basin_volumes_Å3": {"Ta": 18.3, "Nb": 16.2, "Ru": 19.6}}, "structure": {"cell": {"a": 3.249, "c": 13.177}, "sites": [["Ta", "1a", 0, 0, 0], ["Ta", "2g", 0, 0, 0.2535], ["Nb", "2h", 0.5, 0.5, 0.1288], ["Nb", "2h", 0.5, 0.5, 0.3815], ["Ru", "1b", 0, 0, 0.5]], "relaxed_in": "r²SCAN", "starting_structure": "a calculated one from the Alexandria database"}, "ground_state": {"method": "r²SCAN", "program": "our DFT code", "energy_above_hull_meV_per_atom": 58, "magnetic_order": "none"}, "run_times": {"this_property": ["Our DFT code, r²SCAN single point with Bader charges (8 atoms, 676 k-points): 34 s on 4 vCPUs (AMD EPYC)."]}}